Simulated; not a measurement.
{"formula": "PdAl6", "space_group": "Cmcm", "property": "optical response and colour of a metal", "method": {"name": "r²SCAN", "program": "dft", "known_error": "In our tests on 21 metals, its reflectance near 633 nm missed the measured one by 4 percentage points in the median, but by 19 to 28 in copper, TiN and AuAl₂, and in an earlier test by 38 in VN."}, "notes": ["The spectrum is that of independent particles, without local fields or spin–orbit coupling. The free electrons' damping isn't calculated, but taken as 0.1 eV. The transitions between bands are smeared by 0.1 eV, and their lifetimes, which would smooth peaks and dips, are left out.", "A reflectance is a flat surface's at normal incidence, and the colour is that of its mirror reflection in daylight. They and ε are means over polarisations. The film is free-standing and has that mean ε, and the sunlight is AM1.5G. The sphere is far smaller than the wavelength, and a value for a range is a mean over photon energy.", "The lowest plasmon is taken as the first energy at which ε₁ rises through zero with an ε₂ under 2, or under 5 if that zero is sharp. The strongest peak of energy loss can lie far higher. Over 8 eV ε₁ often grazes zero, so the plasmon can be many eV wide, and another zero could have counted. Its energy hasn't been tested against measurement."], "structure": {"cell": {"a": 7.692, "b": 6.399, "c": 9.138}, "sites": [["Pd", "4c", 0, 0.0234, 0.25], ["Al", "8e", 0.1885, 0, 0], ["Al", "8f", 0, 0.3624, 0.1035], ["Al", "8g", 0.1823, 0.6902, 0.25]], "relaxed_in": "r²SCAN", "starting_structure": "a calculated one from the Alexandria database"}, "values": {"unscreened_plasma_energy_of_free_electrons_eV": 6.63, "least_unscreened_plasma_energy_over_polarisations_eV": 5.43, "polarisation_of_plasmon_and_onset": "along c", "lowest_plasmon_eV": 16.35, "interband_onset_eV": null, "reflectance_percent": {"450 nm": 77, "550 nm": 80, "633 nm": 81, "650 nm": 81}, "permittivity_at_633_nm": {"ε1": -32, "ε2": 29}, "interband_ε2": {"0.5 eV": 167, "0.75 eV": 116, "1 eV": 84, "1.25 eV": 55, "1.5 eV": 43, "2 eV": 27, "3 eV": 13, "5 eV": 3.9}, "plasmonic_quality_−ε1/ε2_at_633_nm": 1.1, "colour_CIELAB": {"L*": 92, "a*": 0, "b*": 2, "C*": 2}, "sunlight_absorbed_by_an_opaque_piece_percent": 18, "daylight_through_a_10_nm_film_percent": 12, "width_of_hyperbolic_range_eV": 0.0, "absorption_of_a_small_sphere_in_water_um2_per_um3": {"400 to 700 nm": 7.0, "700 to 1350 nm": 1.6}, "mean_interband_ε2_from_800_to_2500_nm": 86}, "ground_state": {"method": "r²SCAN", "program": "dft", "energy_above_hull_meV_per_atom": 105, "magnetic_order": "none"}, "notes_on_the_results": {"notes": ["The free electrons' plasma energy is 6.63 eV (7.1 along a, 5.4 along b and 7.2 along c). The plasmon is given for light polarised along c, where the crystal conducts best. With the transitions between bands, the lowest plasmon lies at 16.35 eV, where that polarisation's ε₁ rises through zero and ε₂, with the free electrons' part, is 0.36.", "For light polarised along c, the ε₂ of the transitions between bands is already over 1 at 0.3 eV, the lowest energy that is looked at, so no onset is given. A clear window, in which it stays under 1 just above the plasmon, is looked for only where the plasmon lies under 5 eV.", "At 633 nm, depending on the polarisation, it reflects 79% along a, 78% along b and 85% along c, a contrast of 7 points.", "The absorption of a small sphere of it in water has no strong, clear peak between 0.5 and 5 eV, but rises to 89 μm² per μm³ by 5 eV. The sphere's plasmon needs ε₁ near −3.5 and a small ε₂."]}, "run_times": {"this_property": ["r²SCAN single point with independent-particle optics (14 atoms, 288 k-points, 144-point k-mesh for the optics, 116 bands, k·p interpolation between the k-points): 2.9 min on 4 vCPUs (AMD EPYC)."]}}